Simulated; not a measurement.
{"formula": "MnV2O5", "space_group": "Cmcm", "property": "relaxed structure and formation energy", "method": {"name": "r²SCAN+U (U = 1.7 eV on Mn and 1 eV on V)", "program": "dft", "known_error": "On oxides and halides with a U in our tests, it missed measured formation enthalpies by 0.03 eV per atom and volumes by 1% on average. Its competing phases and elements may have used any of our builds. Put on one zero, their energies agreed within 0.13 meV per atom in nine of ten, but about one magnetic run in fifty ended in another state."}, "notes": ["A learned potential took the relaxation's first steps, and DFT finished it. No distortion of lower symmetry was looked for, except any that an order of spins or orbitals brings, so the crystal may be unstable against one.", "The hull is built from a list of measured and predicted phases of these elements, in the same method. Most of those were relaxed by a learned potential and then loosely by DFT, which in a few left the potential's cell as it was.", "The energies of the metals with a U, and of O₂, F₂ and Cl₂, each have a shift that is fitted to measured formation enthalpies.", "A label such as O1 counts that element's sites, in the structure's order.", "The formation energy is relative to Mn's fitted energy, V's fitted energy and O₂'s fitted energy.", "Our list of phases has no other structure of this formula, so none was compared.", "Its gap is called direct or indirect in the zone of the magnetic cell, which is twice as large as the crystal's primitive cell and folds its bands.", "In our tests on oxides, the gap in r²SCAN with a U missed measured ones by 0.5 eV on average, and was about as often too wide as too narrow.", "r²SCAN+U can choose the wrong magnetic order, or give one to a crystal that really has none."], "caution": "Some of these results are doubtful; see the notes after them.", "structure": {"cell": {"a": 3.771, "b": 9.567, "c": 10.141}, "sites": [["Mn", "4c", 0, 0.1856, 0.25], ["V", "8f", 0, 0.1395, 0.5698], ["O", "4c", 0, 0.7813, 0.25], ["O", "8f", 0, 0.0354, 0.1117], ["O", "8f", 0, 0.3055, 0.0594]], "relaxed_in": "r²SCAN+U (U = 1.7 eV on Mn and 1 eV on V)", "before_relaxation": {"source": "a calculated one from the Alexandria database", "space_group": "Cmcm", "cell": {"a": 3.849, "b": 9.75, "c": 10.269}, "sites": [["Mn", "4c", 0, 0.1874, 0.25], ["V", "8f", 0, 0.1394, 0.5681], ["O", "4c", 0, 0.7828, 0.25], ["O", "8f", 0, 0.0365, 0.1114], ["O", "8f", 0, 0.3051, 0.0583]]}}, "values": {"formation_energy_eV_per_atom": -2.372, "energy_above_hull_meV_per_atom": 24, "band_gap_eV": 1.05, "gap_is_direct": false, "least_direct_gap_eV": 1.06, "density_g_per_cm3": 4.3, "volume_Å3_per_atom": 11.43, "magnetic_order": "antiferromagnetic", "kind_of_order_is_decided_in_this_method": true, "net_moment_μB_per_formula_unit": 0.0, "dimensions_of_bonding": 3, "is_polar": false, "nearest_neighbours_Å": {"V–O": 1.73, "Mn–O": 2.01}, "neighbours": {"Mn": "6 O (2 at 2.01, 2 at 2.10 and 2 at 2.25 Å)", "V": "6 O (1 at 1.73 and 5 at 1.96 to 2.09 Å)", "O1": "2 V at 1.98 Å and 2 Mn at 2.10 Å", "O2": "2 V at 1.73 and 2.09 Å and 1 Mn at 2.01 Å", "O3": "3 V (2 at 1.96 and 1 at 2.06 Å) and 1 Mn at 2.25 Å"}, "shortest_distances_of_other_pairs_Å": {"V–V": 3.02, "Mn–V": 3.11, "Mn–Mn": 3.77}, "lowest_mixture_of_other_formulas": [{"formula": "V3O5", "space_group": "P-1", "share_of_atoms": 0.4, "formation_energy_eV_per_atom": -2.519, "structure_is_from": "the Materials Project"}, {"formula": "Mn3V2O8", "space_group": "Cmce", "share_of_atoms": 0.325, "formation_energy_eV_per_atom": -2.3, "structure_is_from": "the Materials Project"}, {"formula": "Mn2V2O7", "space_group": "C2/m", "share_of_atoms": 0.275, "formation_energy_eV_per_atom": -2.33}], "energy_above_that_mixture_meV_per_atom": 24}, "notes_on_the_results": {"notes": ["Through its 6 O, Mn shares edges with 6 V, and corners with 2 Mn (Mn–O–Mn 128°) and 2 V. Through its 6 O, V shares edges with 3 Mn and 3 V, and corners with 1 Mn and 3 V (V–O–V 135 to 148°).", "The relaxed crystal is itself among the listed phases, one from Alexandria.", "Occupations of the d shells' natural orbitals, out of 1 for each spin, with U = 1.7 eV on Mn and 1 eV on V: Mn, majority 0.99 × 2, 0.98 × 2, 0.90 and minority 0.11, 0.10, 0.06, 0.04, 0.03; V, majority 0.98, 0.40, 0.29, 0.27, 0.26 and minority 0.29, 0.25, 0.18, 0.16, 0.10.", "The electrons with a U may settle in several states, and this is the lowest that a search found in this cell."]}, "run_times": {"relaxation_and_ground_state": ["The learned potential PET-OMat, first guess at the structure, which DFT may not use (16 atoms): 8 s on 4 vCPUs (Intel Xeon).", "r²SCAN+U single point, 16 runs (spin-polarised): from 5 s (16 atoms, 48 k-points) to 30 s (32 atoms, 108 k-points) on 16 vCPUs, summing to 5.3 min.", "r²SCAN+U single point, 10 runs (spin-polarised): from 11 s (16 atoms, 48 k-points) to 28 s (16 atoms, 240 k-points) on 4 vCPUs, summing to 3.4 min.", "r²SCAN+U search for the lowest filling of the orbitals, 2 runs (spin-polarised, light settings): 21 s (16 atoms, 12 k-points) and 23 s (32 atoms, 6 k-points) on 4 vCPUs (AMD EPYC).", "r²SCAN+U relaxation, 3 runs (spin-polarised, 7 steps): from 13 s (16 atoms, 96 k-points) to 24 s (32 atoms, 36 k-points) on 16 vCPUs, summing to 58 s.", "r²SCAN+U single point, 2 runs (32 atoms, 64 k-points, spin-polarised, light settings): 18 to 20 s each on 16 vCPUs (AMD EPYC).", "r²SCAN+U single point with band energies, 3 runs (32 atoms, 108 k-points, spin-polarised): from 28 s (bands at 9 k-points) to 47 s (bands at 77 k-points) on 16 vCPUs (AMD EPYC), summing to 1.9 min.", "Together these used 2.6 vCPU-hours."]}}